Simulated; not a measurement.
{"formula": "C2H8Br2CdN4S2", "space_group": "Pnma", "property": "orbital make-up of the electronic states", "method": {"name": "r²SCAN+rVV10, with Löwdin's projections of the states", "program": "our DFT code", "known_error": "In our tests on 61 crystals, our DFT code and VASP agreed within 0.05 eV on a centre and 1 point on a share nine times in ten, but another choice of orbitals often changes a share by 10 to 60% of itself, and typically moves a centre by 0.1 eV, or by 0.3 for an early metal's d and 0.7 for a metal's p."}, "notes": ["Our DFT code projects the states on free atoms' orbitals, made orthogonal by Löwdin's method, and our own script averages over energy, so counts and shares are approximate.", "A shell's centre is the mean energy of the middle 80% of its filled states, over all its element's atoms, and its marks are the means around their 10% and 90% points. Its count includes its share of the bonds, so a formally empty shell has one too.", "In our tests against measurement (in arXiv:1505.05245 and arXiv:2007.11150), r²SCAN put the d states of Zn and Cd 1.6 to 3.2 eV too high.", "Energies are from the valence-band top, and states are counted down to −12 eV, or −17 for Cd 4d. A shell may have gaps between its marks, so its centre is a mean and needn't be a level. Weight in a distant band can pull a mark far out, and the centre too.", "The shares of the highest filled and the lowest empty state are means over any states that are degenerate with them. Those within 0.3 eV can differ, since a flatter band nearby can outweigh that state.", "These states are calculated without spin–orbit coupling, which would split Br 4p.", "The remaining notes are on the crystal's structure and ground state.", "In a crystal of molecules, the gap in r²SCAN+rVV10 was typically 35 to 45% narrower than by G₀W₀ in our tests."], "caution": "Some of these results are doubtful; see the notes after them.", "values": {"filled_shells": {"Cd 4d": {"electrons_per_atom": 10.0, "centre_eV": -7.28, "lower_mark_eV": -7.6, "upper_mark_eV": -7.0}, "C 2p": {"electrons_per_atom": 1.9, "centre_eV": -6.0, "lower_mark_eV": -9.3, "upper_mark_eV": -4.1}, "N 2p": {"electrons_per_atom": 4.0, "centre_eV": -5.8, "lower_mark_eV": -9.8, "upper_mark_eV": -1.0}, "H 1s": {"electrons_per_atom": 0.5, "centre_eV": -7.98, "lower_mark_eV": -10.5, "upper_mark_eV": -5.1}, "S 3p": {"electrons_per_atom": 4.5, "centre_eV": -1.61, "lower_mark_eV": -5.2, "upper_mark_eV": -0.1}, "Br 4p": {"electrons_per_atom": 5.7, "centre_eV": -1.41, "lower_mark_eV": -2.9, "upper_mark_eV": -0.6}}, "shares_within_0.3_eV_of_the_valence_band_top_percent": {"S 3p": 68, "Br 4p": 16, "N 2p": 13, "Cd 4d": 1, "C 2p": 1, "the rest": 1}, "shares_within_0.3_eV_of_the_conduction_band_bottom_percent": {"S 3p": 17, "Br 4p": 5, "C 2p": 4, "H 1s": 3, "N 2p": 2, "the rest": 68}, "shares_of_the_highest_filled_state_percent": {"S 3p": 63, "Br 4p": 22, "N 2p": 11, "Cd 4d": 1, "C 2p": 1, "the rest": 2}, "shares_of_the_lowest_empty_state_percent": {"S 3p": 17, "H 1s": 5, "Br 4p": 4, "C 2p": 1, "N 2p": 1, "the rest": 71}}, "structure": {"cell": {"a": 12.396, "b": 13.692, "c": 5.907}, "sites": [["Cd", "4c", 0.1435, 0.25, 0.2266], ["C", "8d", 0.122, 0.5071, 0.1612], ["N", "8d", 0.1243, 0.6004, 0.2223], ["N", "8d", 0.132, 0.0145, 0.9436], ["H", "8d", 0.1119, 0.62, 0.3849], ["H", "8d", 0.1274, 0.6536, 0.1028], ["H", "8d", 0.1279, 0.0843, 0.887], ["H", "8d", 0.1391, 0.5395, 0.8276], ["S", "8d", 0.1065, 0.0791, 0.3712], ["Br", "4c", 0.113, 0.25, 0.7806], ["Br", "4c", 0.3641, 0.25, 0.2337]], "relaxed_in": "r²SCAN+rVV10", "starting_structure": "a measured one from the Crystallography Open Database"}, "ground_state": {"method": "r²SCAN+rVV10", "program": "our DFT code", "energy_above_hull_meV_per_atom": 68, "magnetic_order": "none"}, "notes_on_the_results": {"notes": ["What a shell has below the lowest energy that is counted, as in the 2s bands of N, O and F, is left out, so its count can be short. That limit may run through a band here, so the marks and centres of H 1s may depend on it.", "The rest of the states lies in shells that aren't named, such as most elements' outer s, or in no orbital, as between the atoms. At the conduction-band bottom it is so large that the named shells are a poor description. Most metals' empty p shells aren't projected on, so their neighbours' counts and shares take in part of that weight.", "The remaining notes are on the crystal's structure and ground state.", "Its volume ends 5% smaller than in the measured structure from which it began. The calculation leaves out thermal and zero-point expansion."]}, "run_times": {"this_property": ["Our DFT code, r²SCAN+rVV10 single point with density of states (76 atoms, 45 k-points, 200-point k-mesh for the density of states): 5.3 min on 16 vCPUs (Intel Xeon)."]}}